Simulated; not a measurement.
{"fragment": "I", "formula": "I", "covered_by": "(EtCp)*, 3 in the cell, or 1.9 a nm²", "abbreviations": {"EtCp": "ethylcyclopentadienyl, C7H9"}, "face": "NiSi(111)", "about": "Part of a network of reactions for the thermal atomic layer deposition of NiSi on itself. The slab was cut from the crystal at rev-vdW-DF2's lattice (a = 5.156, b = 3.364, c = 5.600 Å), and is 8.2 Å thick, with its lowest 57% of atoms held and Ni and Si outermost. In rev-vdW-DF2 it had the lowest surface energy, by only 1 to 3%, of 39 endings of 9 low-index faces that aren't polar, each in its smallest cell, at chemical potentials midway between those of the film's equilibria with its two neighbouring solids. In rev-vdW-DF2's tests of this slab with Cl, CO and an adatom, a finer k-mesh than the energies' moved an energy of adsorption by up to 0.01 eV (0.8%), a wider cell (where the site was the same) by 0.009 eV (0.7%), and more held layers by 0.03 eV (2.3%), where the percentages are of those energies' mean size.", "method": "Plane-wave PAW DFT in our DFT code. rev-vdW-DF2 made the structures and vibrations, from starts that learned potentials proposed, and r²SCAN+rVV10, optB88-vdW and RPBE are single points on those structures. optB88-vdW is close kin to rev-vdW-DF2, so their agreement shows little. RPBE has no dispersion, so it binds large fragments too weakly, to the slab and to each other. A star marks what is adsorbed. Energies are electronic, with no zero-point energy unless they say so. PET-MAD ran with D3 dispersion. The slab is Ni56Si64, with its lowest 68 atoms held, in a cell of 1.54 nm² by 27.5 Å, with a dipole correction. Its k-mesh is 2×2 shifted for structures and 3×3 shifted for energies, which are extrapolated from a Gaussian smearing of 0.2 eV. Each energy had a search for lower electronic states. rev-vdW-DF2's also tested for a magnet, and the other methods have spin only where it found one. In a bond or a structure the slab's atoms are marked (s) and the layer's (l), and z is from the slab's highest atom under the layer alone. Atoms count as bonded within 1.22 times the sum of their covalent radii plus 0.1 Å, and hollows of different stacking aren't told apart. Wavenumbers are with the slab held still, so by the reduced mass the stretch of a bond to one of its atoms is too low, by up to about half where that atom is much the lighter. The layer is held still too, so the stretch of a heavy atom's bond to one of its light atoms can be several times too low. The layer's copies are spectators, and whatever the equation names is added to them. Every structure has that same count, which stay whole on the slab but are arranged anew, and its energy is taken against the layer alone, as its own search arranged it, which needn't be the lowest way. What is added can squeeze the spectators into the rest of a small cell, which can cost more than on a wide face at this coverage. Only a metal atom that is added, bare or in a complex, may bond to spectators, and not if one of its ligands is their like. Any other bond to one counts as another species, and so as another step. Whether such a layer would form, or last at a process's temperature, isn't tested here.", "the_layer_alone_in_rev-vdW-DF2": {"copies_by_their_bonds": {"C to 1 Si (×3)": 3}}, "known_errors": ["Against 9 binding energies of H, O and small molecules on Ru, Rh and Ir, derived from measurements, the mean absolute error was 0.33 eV (29% of the mean size) in rev-vdW-DF2, 0.49 (43%) in r²SCAN+rVV10, 0.33 (29%) in optB88-vdW and 0.29 (25%) in RPBE. In rev-vdW-DF2, all of them were too strong. RPBE's error is mostly that of NH₃ and two alkanes, which it binds too weakly or not at all. In rev-vdW-DF2, 7 differences between them of over 0.2 eV (0.61 on average) were 25% off, and 100% had the right sign. So rev-vdW-DF2 missed our pass mark (0.2 eV and 25%, with differences under 50% off and 85% right in sign). Trends between faces are barely tested. No measured case had a halogen, a precursor or a large ligand, or was on Mo or a compound.", "That check is of clean faces. Among spectators only two values were checked, water's binding among O on Ru and CO's barrier to burning among O on Rh (with 0.44 of a layer, against the measured 0.5), and the mean absolute error was 0.18 eV (20% of the mean size) in rev-vdW-DF2, 0.33 (37%) in r²SCAN+rVV10, 0.18 (21%) in optB88-vdW and 0.27 (30%) in RPBE. These are too few for a pass.", "A lower arrangement may exist. A fragment that is no step's reactant has seldom had such a start.", "Of 161 random states and tops on covered faces, a search twice as long from another seed found one lower by over 0.1 eV for 29 (18%), by 1.12 eV at most, and only a higher one for 25. It found one for 1 of the 2 that had none.", "In 14 random cases with no spin in the narrower cells, VASP's r²SCAN+rVV10 gave the saddles' heights over their two ends within 0.008 eV of this program's on average (1.0% of their mean size), and 0.04 eV at worst."], "search": "The learned potential PET-MAD relaxed 64 starts, and then 32 changes to the lowest. Another learned potential relaxed the lowest again. DFT relaxed 4 of the proposed structures.", "reaction": "I(g) → I*", "its_energy_eV": {"covered": {"rev-vdW-DF2": -2.89, "r²SCAN+rVV10": -3.0, "optB88-vdW": -2.92, "RPBE": -2.42, "range": "0.58 eV, 21% of their mean size (0.11 eV without RPBE)", "signs": "agree"}, "clean": {"rev-vdW-DF2": -2.8, "r²SCAN+rVV10": -2.91, "optB88-vdW": -2.8, "RPBE": -2.33}}, "rise_from_the_clean_face_eV": {"rev-vdW-DF2": -0.09, "r²SCAN+rVV10": -0.09, "optB88-vdW": -0.13, "RPBE": -0.09, "range": "0.04 eV, of values near zero (0.04 eV without RPBE)", "signs": "agree"}, "in_rev-vdW-DF2": {"bonded": "I to 1 Si", "bonded_on_the_clean_face": "I to 1 Si", "bonds_to_the_slab_Å": {"I1–Si(s)": [2.55]}, "bader_charge_e": -0.48, "work_function_eV": {"the_layer_alone": 3.83, "with_it": 4.02}, "to_the_nearest_spectators_Å": ["I1–H(l) 3.43", "I1–H(l) 3.45", "I1–H(l) 4.64"], "structure_Å": "I1 0.00 0.00 2.46; Si(s) 0.46 -0.31 -0.02; H(l) 2.06 2.71 2.06; H(l) -1.10 3.13 3.41; H(l) 3.27 -3.27 2.05"}, "notes": ["Some of the clean face's values are from a cell of another width."], "run_times": ["a search for a fragment's layers with the learned potential PET-MAD (200 atoms): 2,948 s on 16 vCPUs (AMD EPYC).", "anneals by molecular dynamics, and relaxations with a learned potential, and not DFT (168 atoms): 89 s on one shared H100.", "relaxations with a learned potential, and not DFT, 2 runs (168 to 169 atoms): 2 to 4 s each on one shared H100.", "rev-vdW-DF2 relaxation of a slab in our DFT code, 9 runs (168 to 169 atoms): 274 to 1,625 s each on 16 vCPUs (AMD EPYC, Intel Xeon).", "rev-vdW-DF2 single point on a slab in our DFT code, with a search for lower electronic states, 3 runs (168 to 169 atoms): 46 to 1,268 s each on 16 vCPUs (AMD EPYC, Intel Xeon).", "a search for a fragment's poses with the learned potential PET-MAD (121 atoms): 129 s on 16 vCPUs (Intel Xeon).", "a search for a fragment's poses among spectators with the learned potential PET-MAD (169 atoms): 727 s on 16 vCPUs (AMD EPYC).", "r²SCAN+rVV10 single point on a slab in our DFT code, with a search for lower electronic states, 2 runs (168 to 169 atoms): 475 to 477 s each on 16 vCPUs (AMD EPYC, Intel Xeon).", "optB88-vdW single point on a slab in our DFT code, with a search for lower electronic states, 2 runs (168 to 169 atoms): 131 to 306 s each on 16 vCPUs (AMD EPYC, Intel Xeon).", "RPBE single point on a slab in our DFT code, with a search for lower electronic states, 2 runs (168 to 169 atoms): 88 to 120 s each on 16 vCPUs (AMD EPYC).", "rev-vdW-DF2 force constants of an adsorbate by finite differences in our DFT code (169 atoms): 154 s on 16 vCPUs (AMD EPYC)."]}